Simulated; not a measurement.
{"formula": "Mg2Al2Te2Se3", "space_group": "P-3m1", "property": "band gap", "method": {"name": "HSE06, without phonons or spin–orbit coupling, but for the values that name the coupling", "program": "dft", "known_error": "In our tests on 150 semiconductors to which it gave 1 to 4 eV, HSE06 missed the measured gap by 0.3 eV on average, and was up to about 1 eV too narrow in ionic ones."}, "notes": ["The change that spin–orbit coupling makes to the gap is from HSE06 made self-consistent with it.", "In our tests on 16 gaps under 4 eV, HSE06 with the coupling was 0.2 eV narrower than measured on average, and it can be 1 eV narrower in an ionic crystal."], "values": {"band_gap_eV": 2.58, "gap_type": "indirect", "valence_top_at": "Γ", "conduction_bottom_at": "M", "least_direct_gap_eV": 2.97, "least_direct_gap_at": "M", "band_gap_with_spin_orbit_eV": 2.41, "least_direct_gap_with_spin_orbit_eV": 2.93}, "structure": {"cell": {"a": 4.038, "c": 16.566}, "sites": [["Mg", "2d", "1/3", "2/3", 0.0943], ["Al", "2d", "1/3", "2/3", 0.6854], ["Te", "2d", "1/3", "2/3", 0.3907], ["Se", "1a", 0, 0, 0], ["Se", "2d", "1/3", "2/3", 0.8241]], "relaxed_in": "r²SCAN+rVV10", "starting_structure": "a calculated one, made by putting other elements into a structure from the Materials Project or the Crystallography Open Database and relaxing it with the learned potential PET-OMat"}, "ground_state": {"method": "r²SCAN+rVV10", "program": "dft", "energy_above_hull_meV_per_atom": 3, "band_gap_eV": 2.2, "band_gap_with_spin_orbit_eV": 2.05, "magnetic_order": "none"}, "run_times": {"this_property": ["HSE06 single point, 2 runs (9 atoms): 6 s (16 k-points) and 21 s (72 k-points) on 16 vCPUs.", "HSE06+SOC single point (9 atoms, 16 k-points): 23 s on 16 vCPUs (AMD EPYC).", "Together these used 13 vCPU-minutes."]}}